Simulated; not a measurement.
{"formula": "LaNiRhSnAs", "space_group": "P4/nmm", "property": "plasma frequency and Fermi velocity", "method": {"name": "r²SCAN", "program": "The DFT code and BoltzTraP2 26.3.1", "known_error": "In our tests on 28 metals, its plasma frequencies missed the measured ones by 13% in the median and were mostly too high, most of all in the magnets Fe and FeSn, at 1.7 and 2.6 times the measured."}, "notes": ["BoltzTraP2 interpolated the bands from 270 irreducible k-points. The sums over the Fermi surface are at 300 K, without spin–orbit coupling. The plasma frequency is Drude's, unscreened. All electrons are taken to have one mean free path λ, which isn't calculated. Correlations that make electrons heavier are left out."], "structure": {"origin_choice": 2, "cell": {"a": 4.43, "c": 9.918}, "sites": [["La", "2c", 0.25, 0.25, 0.2681], ["Ni", "2c", 0.25, 0.25, 0.594], ["Rh", "2a", 0.75, 0.25, 0], ["Sn", "2c", 0.25, 0.25, 0.8566], ["As", "2b", 0.75, 0.25, 0.5]], "relaxed_in": "r²SCAN", "starting_structure": "a calculated one from the Open Quantum Materials Database"}, "values": {"plasma_frequency_eV": 3.32, "rms_fermi_velocity_1e5_m_per_s": 3.25, "resistivity_times_mean_free_path_1e-16_ohm_m2": 17.0, "lowest_plasma_frequency_eV": 2.57, "highest_plasma_frequency_eV": 3.64, "resistivity_times_mean_free_path_along_best_axis_1e-16_ohm_m2": 14.6, "resistivity_times_mean_free_path_along_worst_axis_1e-16_ohm_m2": 25.8}, "ground_state": {"method": "r²SCAN", "program": "dft", "energy_above_hull_meV_per_atom": 76, "magnetic_order": "none"}, "notes_on_the_results": {"notes": ["The plasma frequency is 3.64 eV in the ab plane and 2.57 along c, with a root mean square of 3.32. On their own k-mesh, these sums have 0.78 states per eV and atom at the Fermi level.", "The resistivity times λ is 14.6 × 10⁻¹⁶ Ω m² in the ab plane and 25.8 along c, with a harmonic mean of 17.0."]}, "run_times": {"this_property": ["r²SCAN single point with band energies (10 atoms, 256 k-points, bands at 50 k-points): 21 s on 4 vCPUs (Intel Xeon).", "r²SCAN single point with band energies, 4 runs (10 atoms, 256 k-points): from 7 s (bands at 126 k-points) to 18 s (bands at 270 k-points) on 16 vCPUs, summing to 55 s.", "BoltzTraP2, band interpolation and Boltzmann transport, 3 runs (10 atoms, 7 bands): from 3 s (50 irreducible k-points) to 3 s (270 irreducible k-points) on 4 vCPUs (AMD EPYC), summing to 9 s.", "Together these used 17 vCPU-minutes."]}}